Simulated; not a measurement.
{"series": "Core levels after adsorption of the compounds MI4 on bare CoSi₂(111), ending in a Si–Co–Si trilayer", "what_changes": "the central atom M", "about": "These values are gathered from the members' own records, and the series may have further members that aren't given here. A pair of members is compared in the methods that have both. The methods disagree on it if two put it in opposite orders, each by more than any stated margin, and it's otherwise too close to tell if one is within that margin. Signs are counted likewise. A percentage is null where the mean size is within the margin. Agreement between methods doesn't show that they're right.", "quantities": [{"quantity": "shift of the named atom's line from the free molecule's, in eV", "methods_and_checks": ["Plane-wave PAW DFT in VASP 6.6.1, as the difference of total energies with and without a core hole, corrected on a surface for the hole's periodic images. Each functional takes the same structure, which r²SCAN+rVV10 in our DFT code relaxed, mostly from a learned potential's proposal. Each element's binding energies are tied to one measured line, so the functionals' agreement on their size shows little, and it's their changes between members that test them. The runs have a frozen core, and on our test molecules r²SCAN's 2p shifts of Al, Si, P and S were on average 6 to 7% larger than all-electron PySCF's, by up to 0.6 eV, and some metals' were off by as large a share or more. A small shift whose initial- and final-state parts nearly cancel can be off by a larger one. A member with unlike atoms of an element gives the sort that its note names. Unless the quantity names an element, that atom can be of another element from one member to the next, as the one that binds comes first. Outside metals each face has its own zero, its vacuum level, so a change of binding energy between faces includes that of their potentials, and spectra wouldn't show it as it stands. Members can differ in their site and coverage, and their own records have the known errors."], "members": [{"member": "SiI4", "note": "2p3/2 of Si in SiI4, bonded to 4 I, and to Si of the surface; counted from free SiI4's Si bonded to 4 I; its sort is unchecked against measurements", "r²SCAN": -2.63, "RPBE": -2.62, "PBEsol": -2.58}, {"member": "TiI4", "note": "The runs have no spin, and for such a Ti cases with and without spin compare poorly.", "RPBE": -2.95, "PBEsol": -2.85}, {"member": "HfI4", "note": "4f7/2 of Hf in HfI4, bonded to 4 I, and to Co and 3 Si of the surface; counted from free HfI4's Hf bonded to 4 I; its sort is unchecked against measurements", "r²SCAN": -2.14, "RPBE": -2.15, "PBEsol": -2.1}]}, {"quantity": "I 3d5/2 binding energy from the Fermi level, in eV", "methods_and_checks": ["Plane-wave PAW DFT in VASP 6.6.1, as the difference of total energies with and without a core hole, corrected on a surface for the hole's periodic images. Each functional takes the same structure, which r²SCAN+rVV10 in our DFT code relaxed, mostly from a learned potential's proposal. Each element's binding energies are tied to one measured line, so the functionals' agreement on their size shows little, and it's their changes between members that test them. The runs have a frozen core, and on our test molecules r²SCAN's 2p shifts of Al, Si, P and S were on average 6 to 7% larger than all-electron PySCF's, by up to 0.6 eV, and some metals' were off by as large a share or more. A small shift whose initial- and final-state parts nearly cancel can be off by a larger one. A member with unlike atoms of an element gives the sort that its note names. Unless the quantity names an element, that atom can be of another element from one member to the next, as the one that binds comes first. Outside metals each face has its own zero, its vacuum level, so a change of binding energy between faces includes that of their potentials, and spectra wouldn't show it as it stands. Members can differ in their site and coverage, and their own records have the known errors."], "members": [{"member": "SiI4", "note": "3d5/2 of I in SiI4, bonded to Si, and to Si and Co of the surface; its sort is unchecked against measurements", "r²SCAN": 619.76, "RPBE": 619.8, "PBEsol": 619.81}, {"member": "TiI4", "note": "", "r²SCAN": 619.71, "RPBE": 619.77, "PBEsol": 619.79}, {"member": "HfI4", "note": "3d5/2 of I in HfI4, bonded to Hf, and to Co and Si of the surface; its sort is unchecked against measurements", "r²SCAN": 619.78, "RPBE": 619.84, "PBEsol": 619.86}], "agreement": {"margin": 0.1, "all methods": {"on_each_member's_sign": {"agree": 3, "disagree": 0}, "on_each_pair's_order": {"agree": 0, "disagree": 0, "too_close_to_tell": 3}}, "RPBE against r²SCAN": {"on_each_member's_sign": {"agree": 3, "disagree": 0}, "on_each_pair's_order": {"agree": 0, "disagree": 0, "too_close_to_tell": 3}, "mean_difference": 0.0533, "mean_absolute_difference_as_percent_of_the_mean_size": 0.0, "mean_absolute_difference_in_changes_between_members_as_percent_of_their_mean_size": null}, "PBEsol against r²SCAN": {"on_each_member's_sign": {"agree": 3, "disagree": 0}, "on_each_pair's_order": {"agree": 0, "disagree": 0, "too_close_to_tell": 3}, "mean_difference": 0.07, "mean_absolute_difference_as_percent_of_the_mean_size": 0.0, "mean_absolute_difference_in_changes_between_members_as_percent_of_their_mean_size": null}}}, {"quantity": "shift from the substrate's own line, of a surface atom that the species has changed, in eV", "methods_and_checks": ["Plane-wave PAW DFT in VASP 6.6.1, as the difference of total energies with and without a core hole, corrected on a surface for the hole's periodic images. Each functional takes the same structure, which r²SCAN+rVV10 in our DFT code relaxed, mostly from a learned potential's proposal. Each element's binding energies are tied to one measured line, so the functionals' agreement on their size shows little, and it's their changes between members that test them. The runs have a frozen core, and on our test molecules r²SCAN's 2p shifts of Al, Si, P and S were on average 6 to 7% larger than all-electron PySCF's, by up to 0.6 eV, and some metals' were off by as large a share or more. A small shift whose initial- and final-state parts nearly cancel can be off by a larger one. A member with unlike atoms of an element gives the sort that its note names. Unless the quantity names an element, that atom can be of another element from one member to the next, as the one that binds comes first. Outside metals each face has its own zero, its vacuum level, so a change of binding energy between faces includes that of their potentials, and spectra wouldn't show it as it stands. Members can differ in their site and coverage, and their own records have the known errors."], "members": [{"member": "SiI4", "note": "2p3/2 of surface Co bonded to 7 Si, and to I of the species; its sort is unchecked against measurements", "r²SCAN": -0.27, "RPBE": -0.27, "PBEsol": -0.25}, {"member": "TiI4", "note": "2p3/2 of surface Si bonded to 3 Co and 2 Si, and to I and Ti of the species; its own record has a doubt; its sort is unchecked against measurements", "r²SCAN": -0.27, "RPBE": -0.28, "PBEsol": -0.25}, {"member": "HfI4", "note": "2p3/2 of surface Si bonded to 3 Co and 2 Si, and to I and Hf of the species; its sort is unchecked against measurements", "r²SCAN": -0.32, "RPBE": -0.32, "PBEsol": -0.29}], "agreement": {"margin": 0.1, "all methods": {"on_each_member's_sign": {"agree": 3, "disagree": 0}, "on_each_pair's_order": {"agree": 0, "disagree": 0, "too_close_to_tell": 3}}, "RPBE against r²SCAN": {"on_each_member's_sign": {"agree": 3, "disagree": 0}, "on_each_pair's_order": {"agree": 0, "disagree": 0, "too_close_to_tell": 3}, "mean_difference": -0.00333, "mean_absolute_difference_as_percent_of_the_mean_size": 1.2, "mean_absolute_difference_in_changes_between_members_as_percent_of_their_mean_size": null}, "PBEsol against r²SCAN": {"on_each_member's_sign": {"agree": 3, "disagree": 0}, "on_each_pair's_order": {"agree": 0, "disagree": 0, "too_close_to_tell": 3}, "mean_difference": 0.0233, "mean_absolute_difference_as_percent_of_the_mean_size": 8.1, "mean_absolute_difference_in_changes_between_members_as_percent_of_their_mean_size": null}}}]}